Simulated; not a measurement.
{"material": "amorphous Si₅₆N₄₄ at 2.384 g/cm³", "family": "covalent amorphous films", "design": {"base": "Si", "second": "N", "second_percent": 44, "third": null, "third_percent": 0, "fourth": null, "fourth_percent": 0, "packing": 85}, "nominal_atomic_percent": {"N": 44.0, "Si": 56.0}, "method": "One cell of this glass, which learned potentials quenched from the melt and DFT then relaxed. One cell's values scatter about the glass's. Springs hindered gas molecules from forming while it was hot, and where there is Si they also hinder any O from bonding to C or H. The density is an input. So fast a quench leaves far more dangling bonds than a real film has, and the composition may really crystallise or unmix. VASP then calculated the cells in r²SCAN+rVV10 at one k-point, without spin. A cell counts as relaxed if no force is over 0.15 eV/Å. A learned potential proposes how the ions follow a strain or a field, and directions in which it slides are pinned. That can leave one cell's modulus a fifth too high. The moduli are Voigt's averages, an upper bound. Neighbours are counted within 0.4 Å of the sum of their covalent radii but not across four-membered rings, and their means are over the atoms other than hydrogen. The mean bond length averages each kind of bond's median, and leaves out bonds to hydrogen. The formation energy is from the elements' crystals and molecules, whose runs had their own cutoff and k-meshes, with no correction. The electrons' responses are plain r²SCAN's. The spectrum is of independent electrons on a finer mesh, with the empty bands raised by HSE06's shift. The index is at 633 nm, from ε∞ in a finite field, with that spectrum's dispersion. A defect's absorption can pull a cell's index below √ε∞.", "check_against_measurements": {"summary": "Against measurements on deposited films, at their measured densities, this method's mean error, and its root-mean-square error in a change, were: Young's modulus 15% high and 31% (9 cases, and 4 with no value); index 31% high and 76% (10 cases, and 7 with no value); dielectric constant κ 4% low and 23% (13 cases, and 1 with no value). Over amorphous materials of all sorts, they were 1% high and 2% for 50 bond lengths, and 1% high and 13% for 53 coordination numbers. The index did no better than predicting no change. No formation energy or thermal conductivity was compared.", "properties": {"Young's modulus": {"bar": "missed, with an error in a change of 31%, against a bar of 22% and 143% for predicting no change", "least_change_taken_as_resolved": "37%"}, "dielectric constant κ": {"bar": "missed, with an error in a change of 23%, against a bar of 15% and 40% for predicting no change", "least_change_taken_as_resolved": "27%"}, "mean bond length": {"bar": "missed, with an error in a change of 2.7% among films, against a bar of 2% and 22% for predicting no change", "least_change_taken_as_resolved": "4%"}, "mean coordination number": {"bar": "missed, with an error in a change of 13% (15% among films), against a bar of 10% and 69% for predicting no change", "least_change_taken_as_resolved": "17%"}}, "failed": {"refractive index": "an error in a change of 76%, against a bar of 3.5% and 18% for predicting no change"}}, "atoms_in_the_cell": {"N": 44, "Si": 56}, "density_g_per_cm3": 2.384, "youngs_modulus_gpa": 163.042, "mean_coordination": 3.48, "mean_bond_length_angstrom": 1.923, "formation_energy_ev_per_atom": -0.667, "pressure_gpa": -5.298, "static_dielectric_constant": 8.875, "refractive_index": 2.67, "bulk_modulus_gpa": 90.071, "shear_modulus_gpa": 68.03, "electronic_dielectric_constant": 5.946, "hse06_gap_between_levels_at_gamma_ev": 1.434, "failures": [], "structure_from_the_learned_potential": {"cubic_cell_side_angstrom": 11.51, "positions_angstrom": {"N": [[7.799, 0.442, 6.346], [9.854, 6.215, 3.715], [10.601, 8.406, 5.826], [1.49, 2.862, 10.523], [8.056, 7.164, 5.772], [4.049, 8.115, 10.152], [8.497, 8.685, 10.12], [9.544, 0.883, 8.042], [6.114, 6.854, 8.049], [1.218, 7.955, 10.079], [3.815, 8.152, 7.169], [7.058, 11.078, 9.096], [1.735, 8.693, 5.329], [3.891, 9.71, 0.99], [2.312, 7.431, 1.023], [10.976, 7.001, 1.465], [4.457, 10.965, 10.138], [0.91, 4.832, 1.041], [6.444, 9.216, 11.357], [1.926, 10.229, 2.375], [11.031, 9.732, 3.547], [9.542, 4.331, 1.826], [8.784, 9.528, 7.501], [1.223, 7.068, 7.574], [8.589, 7.318, 1.056], [11.171, 0.8, 10.643], [0.867, 1.167, 8.104], [2.722, 5.571, 10.522], [10.799, 9.896, 9.551], [0.387, 11.148, 5.697], [8.722, 11.082, 11.478], [1.315, 6.534, 3.483], [8.38, 9.78, 4.646], [10.365, 7.278, 8.355], [11.0, 9.752, 0.771], [7.42, 4.872, 3.815], [0.144, 5.17, 9.719], [0.175, 4.013, 3.656], [11.361, 5.636, 5.915], [1.491, 9.793, 7.846], [6.721, 6.327, 10.777], [5.339, 4.362, 9.302], [2.285, 0.578, 0.313], [0.12, 2.213, 1.525]], "Si": [[8.485, 3.863, 6.313], [6.439, 6.716, 6.337], [3.287, 1.949, 4.818], [10.881, 1.469, 8.988], [0.886, 2.871, 4.815], [1.429, 11.364, 7.093], [7.607, 10.137, 10.508], [0.21, 9.516, 5.086], [0.267, 10.461, 2.183], [9.295, 9.696, 3.153], [2.122, 8.418, 7.027], [11.029, 0.99, 4.9], [9.546, 6.108, 1.942], [8.665, 0.039, 1.715], [8.887, 8.726, 5.95], [4.492, 7.323, 8.565], [3.793, 0.306, 6.586], [6.619, 5.632, 9.307], [5.454, 0.336, 8.963], [1.068, 6.462, 1.731], [7.043, 1.245, 2.988], [11.191, 7.118, 6.788], [2.65, 7.296, 10.834], [3.1, 11.199, 1.546], [9.631, 8.76, 8.862], [10.751, 0.979, 2.461], [8.638, 5.758, 4.849], [4.539, 0.632, 3.231], [2.736, 3.867, 7.613], [7.514, 7.677, 11.217], [9.976, 8.404, 1.361], [11.461, 5.67, 4.211], [4.561, 8.023, 5.55], [0.373, 6.804, 9.11], [1.334, 4.569, 10.864], [2.548, 7.697, 4.121], [8.268, 11.17, 7.818], [0.487, 4.177, 6.731], [8.246, 4.079, 8.589], [4.785, 9.446, 11.043], [4.978, 10.477, 4.979], [2.159, 2.011, 9.033], [10.69, 3.907, 8.806], [1.059, 9.644, 9.525], [11.319, 3.821, 1.964], [6.435, 4.45, 5.373], [3.781, 5.193, 9.152], [7.276, 11.164, 4.901], [5.971, 2.905, 8.554], [9.2, 1.538, 6.382], [4.628, 3.12, 6.327], [2.831, 8.752, 2.01], [2.745, 11.464, 10.222], [10.4, 10.778, 10.993], [0.887, 1.628, 0.081], [8.302, 3.616, 2.951]]}}, "structure_relaxed_by_dft": {"cubic_cell_side_angstrom": 11.51, "positions_angstrom": {"N": [[7.793, 0.442, 6.336], [9.873, 6.211, 3.714], [10.619, 8.403, 5.827], [1.498, 2.853, 10.529], [8.097, 7.169, 5.788], [4.042, 8.117, 10.159], [8.482, 8.679, 10.124], [9.54, 0.891, 8.022], [6.125, 6.859, 8.072], [1.21, 7.953, 10.08], [3.826, 8.156, 7.178], [7.035, 11.07, 9.077], [1.745, 8.671, 5.318], [3.884, 9.721, 0.991], [2.312, 7.429, 1.026], [10.984, 7.001, 1.47], [4.439, 10.976, 10.143], [0.888, 4.828, 1.036], [6.433, 9.221, 11.355], [1.935, 10.221, 2.383], [11.034, 9.701, 3.534], [9.499, 4.329, 1.841], [8.789, 9.53, 7.503], [1.232, 7.05, 7.572], [8.6, 7.312, 1.049], [11.169, 0.802, 10.632], [0.877, 1.146, 8.094], [2.719, 5.569, 10.529], [10.785, 9.892, 9.551], [0.409, 11.143, 5.678], [8.719, 11.077, 11.474], [1.336, 6.529, 3.482], [8.417, 9.801, 4.655], [10.374, 7.279, 8.362], [10.996, 9.761, 0.78], [7.435, 4.854, 3.846], [0.144, 5.153, 9.711], [0.174, 4.016, 3.652], [11.366, 5.631, 5.919], [1.467, 9.768, 7.831], [6.687, 6.344, 10.793], [5.337, 4.376, 9.302], [2.266, 0.557, 0.322], [0.096, 2.204, 1.525]], "Si": [[8.467, 3.878, 6.342], [6.469, 6.75, 6.358], [3.35, 1.951, 4.889], [10.894, 1.457, 8.967], [0.915, 2.873, 4.811], [1.461, 11.344, 7.076], [7.591, 10.142, 10.497], [0.222, 9.506, 5.074], [0.279, 10.453, 2.195], [9.295, 9.709, 3.145], [2.126, 8.402, 7.02], [11.052, 0.991, 4.917], [9.55, 6.119, 1.949], [8.667, 0.059, 1.691], [8.914, 8.732, 5.956], [4.497, 7.333, 8.58], [3.814, 0.257, 6.634], [6.625, 5.636, 9.323], [5.415, 0.345, 8.932], [1.079, 6.453, 1.733], [7.029, 1.231, 2.927], [11.193, 7.118, 6.795], [2.643, 7.297, 10.834], [3.105, 11.207, 1.562], [9.62, 8.75, 8.866], [10.747, 0.97, 2.477], [8.685, 5.749, 4.876], [4.527, 0.655, 3.233], [2.745, 3.86, 7.618], [7.498, 7.687, 11.23], [9.982, 8.409, 1.361], [11.479, 5.676, 4.216], [4.591, 8.041, 5.57], [0.384, 6.792, 9.107], [1.335, 4.559, 10.858], [2.578, 7.691, 4.122], [8.264, 11.172, 7.814], [0.499, 4.17, 6.741], [8.258, 4.091, 8.616], [4.773, 9.456, 11.042], [4.97, 10.466, 4.963], [2.169, 1.997, 9.041], [10.691, 3.894, 8.806], [1.037, 9.632, 9.506], [11.31, 3.814, 1.966], [6.433, 4.518, 5.414], [3.775, 5.196, 9.16], [7.279, 11.151, 4.899], [5.94, 2.899, 8.55], [9.188, 1.543, 6.369], [4.672, 3.197, 6.325], [2.846, 8.745, 2.014], [2.723, 11.437, 10.231], [10.401, 10.778, 10.992], [0.88, 1.62, 0.084], [8.06, 3.716, 2.715]]}}, "run_times": ["melt and quenches on learned NEPs in LAMMPS, and an anneal on PET-MAD-S 1.6, 6 runs (100 atoms): 4,711 to 5,543 s each on 4 vCPUs (AMD EPYC).", "r²SCAN+rVV10 relaxation in VASP, 6 runs (100 atoms): 404 to 838 s each on 16 vCPUs (AMD EPYC, Intel Xeon).", "r²SCAN response to a field in VASP, 3 runs (100 atoms): 850 to 1,832 s each on 16 vCPUs (AMD EPYC, Intel Xeon).", "r²SCAN response to a field in VASP (again, by damped steps, as the Born charges had missed their sum rule), 3 runs (100 atoms): 3,353 to 4,739 s each on 16 vCPUs (AMD EPYC).", "r²SCAN+rVV10 force constants in VASP, 3 runs (100 atoms): 445 to 784 s each on 16 vCPUs (AMD EPYC, Intel Xeon).", "r²SCAN+rVV10 elastic constants in VASP, 6 runs (100 atoms): 790 to 1,394 s each on 16 vCPUs (AMD EPYC, Intel Xeon).", "HSE06 levels in VASP, 4 runs (100 atoms): 124 to 180 s each on 16 vCPUs (AMD EPYC).", "r²SCAN optical spectrum in VASP, 4 runs (100 atoms): 305 to 549 s each on 16 vCPUs (AMD EPYC, Intel Xeon).", "r²SCAN response to a field in VASP, with no result: 5,510 s on 16 vCPUs (AMD EPYC)."]}